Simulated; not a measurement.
{"formula": "YNiSn4", "space_group": "Cmmm", "property": "electric field gradients and quadrupole couplings", "method": {"name": "r²SCAN", "program": "our DFT code", "known_error": "In our tests on 74 crystals, 83 quadrupole couplings of various elements lay typically 10% from the measured ones, and within 25% four times in five, though small ones can be far off."}, "notes": ["The gradients are for atoms at rest. Vzz is the tensor's principal value of largest size. A coupling is the size of eQVzz/h, for the isotope's tabulated quadrupole moment Q (Stone, IAEA, INDC(NDS)-0833, 2021). A site's number counts its element's sites in the structure's order.", "Spin–orbit coupling is left out, which can move the gradients at and beside Sn. In our tests it moved some heavy elements' by next to nothing, and Bi's in Bi₂Se₃ by over half.", "The gradient at Ni is less sure than the known error says. In our repeats of gradients over 0.3 × 10²¹ V/m² that passed our other checks, our DFT code's and VASP's sizes differed by over a quarter at 17 of 48 sites of Ni and 12 of 44 of Ir, against 4% of all others.", "The remaining notes are on the crystal's structure and ground state.", "r²SCAN puts grey tin, the reference for Sn, about 0.1 eV per atom too far below white tin, the metal (against the real difference in Mehl et al., arXiv:2010.07168). So a metal's formation energy can be about 0.1 eV too high for each Sn atom, as our fit to measured intermetallics also finds, with a wide scatter. That changes its energy above the hull only where elemental Sn is a competing phase."], "caution": "Some of these results are doubtful; see the notes after them.", "structure": {"cell": {"a": 4.373, "b": 28.833, "c": 4.426}, "sites": [["Y", "4i", 0, 0.3093, 0], ["Ni", "4j", 0, 0.0511, 0.5], ["Sn", "2a", 0, 0, 0], ["Sn", "2c", 0.5, 0, 0.5], ["Sn", "4i", 0, 0.1067, 0], ["Sn", "4j", 0, 0.2157, 0.5], ["Sn", "4j", 0, 0.3928, 0.5]], "relaxed_in": "r²SCAN", "starting_structure": "a calculated one from the Alexandria database"}, "values": {"sites": {"Y": {"Vzz_1e21_V_per_m2": -0.83, "asymmetry": 0.52}, "Ni": {"Vzz_1e21_V_per_m2": 0.49, "asymmetry": 0.15, "Vzz_axis": "along b (towards a neighbouring Ni)", "isotope": "61Ni", "quadrupole_coupling_size_MHz": 1.91, "highest_NQR_line_MHz": 0.961}, "Sn1": {"Vzz_1e21_V_per_m2": 12.2, "asymmetry": 0.58}, "Sn2": {"Vzz_1e21_V_per_m2": 13.5, "asymmetry": 0.65}, "Sn3": {"Vzz_1e21_V_per_m2": -4.48, "asymmetry": 0.21}, "Sn4": {"Vzz_1e21_V_per_m2": -16.5, "asymmetry": 0.97}, "Sn5": {"Vzz_1e21_V_per_m2": -5.63, "asymmetry": 0.15}}}, "ground_state": {"method": "r²SCAN", "program": "our DFT code", "energy_above_hull_meV_per_atom": 55, "magnetic_order": "none"}, "notes_on_the_results": {"notes": ["At Ni, a coarser mesh of k-points changes the gradient by 10%.", "By Löwdin's projections, Ni's d orbitals hold 8.97 electrons, and dxy + dx²−y² − (dxz + dyz)/2 − dz² is −0.02, with z along the axis of Vzz. These counts move charge from anions to cations, so they compare only between sites with like neighbours, and to about 0.03 electron. A positive imbalance makes Vzz more positive, but uneven p orbitals, which aren't counted, often outweigh it.", "At Y, Sn1, Sn2, Sn3, Sn4 and Sn5, a coarser mesh of k-points may change the gradient by up to a quarter, or by 0.04 × 10²¹ V/m² where it is small.", "Where the asymmetry is near 1, Vzz's sign and axis say little."]}, "run_times": {"this_property": ["Our DFT code, r²SCAN single point with electric field gradients, 2 runs (12 atoms): 17 s (495 k-points) and 21 s (720 k-points) on 16 vCPUs.", "Our DFT code, r²SCAN single point (12 atoms, 495 k-points): 19 s on 16 vCPUs (AMD EPYC).", "Together these used 15 vCPU-minutes."]}}